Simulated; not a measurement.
{"series": "Core levels after a step on Si(100)-(2×1), with one H on each dimer atom: CuL₂ binds at Si–H and loses L as HL", "what_changes": "the ligand L", "about": "These values are gathered from the members' own records, and the series may have further members that aren't given here. A pair of members is compared in the methods that have both. The methods disagree on it if two put it in opposite orders, each by more than any stated margin, and it's otherwise too close to tell if one is within that margin. Signs are counted likewise. A percentage is null where the mean size is within the margin. Agreement between methods doesn't show that they're right.", "quantities": [{"quantity": "Cu 2p3/2 binding energy from the clean face's vacuum level, in eV", "methods_and_checks": ["Plane-wave PAW DFT in VASP 6.6.1, as the difference of total energies with and without a core hole, corrected on a surface for the hole's periodic images. Each functional takes the same structure, which r²SCAN+rVV10 in our DFT code relaxed, mostly from a learned potential's proposal. Each element's binding energies are tied to one measured line, so the functionals' agreement on their size shows little, and it's their changes between members that test them. The runs have a frozen core, and on our test molecules r²SCAN's 2p shifts of Al, Si, P and S were on average 6 to 7% larger than all-electron PySCF's, by up to 0.6 eV, and some metals' were off by as large a share or more. A small shift whose initial- and final-state parts nearly cancel can be off by a larger one. A member with unlike atoms of an element gives the sort that its note names. Unless the quantity names an element, that atom can be of another element from one member to the next, as the one that binds comes first. Outside metals each face has its own zero, its vacuum level, so a change of binding energy between faces includes that of their potentials, and spectra wouldn't show it as it stands. Members can differ in their site and coverage, and their own records have the known errors."], "members": [{"member": "acac", "note": "2p3/2 of Cu in C5H7CuO2, bonded to 2 O, and to 2 Si of the surface; its sort is unchecked against measurements", "r²SCAN": 937.45, "HSE06": 937.4, "PBEsol": 937.43}, {"member": "dmap", "note": "2p3/2 of Cu in C5H12CuNO, bonded to O and N, and to 2 Si of the surface; its sort is unchecked against measurements", "r²SCAN": 937.58, "HSE06": 937.53, "PBEsol": 937.53}, {"member": "hfac", "note": "2p3/2 of Cu in C5HCuF6O2, bonded to 2 O, and to 3 Si of the surface; its sort is unchecked against measurements", "r²SCAN": 937.58, "HSE06": 937.52, "PBEsol": 937.56}], "agreement": {"margin": 0.1, "all methods": {"on_each_member's_sign": {"agree": 3, "disagree": 0}, "on_each_pair's_order": {"agree": 1, "disagree": 0, "too_close_to_tell": 2}}, "HSE06 against r²SCAN": {"on_each_member's_sign": {"agree": 3, "disagree": 0}, "on_each_pair's_order": {"agree": 2, "disagree": 0, "too_close_to_tell": 1}, "mean_difference": -0.0533, "mean_absolute_difference_as_percent_of_the_mean_size": 0.0, "mean_absolute_difference_in_changes_between_members_as_percent_of_their_mean_size": null}, "PBEsol against r²SCAN": {"on_each_member's_sign": {"agree": 3, "disagree": 0}, "on_each_pair's_order": {"agree": 1, "disagree": 0, "too_close_to_tell": 2}, "mean_difference": -0.03, "mean_absolute_difference_as_percent_of_the_mean_size": 0.0, "mean_absolute_difference_in_changes_between_members_as_percent_of_their_mean_size": null}}}, {"quantity": "O 1s binding energy from the clean face's vacuum level, in eV", "methods_and_checks": ["Plane-wave PAW DFT in VASP 6.6.1, as the difference of total energies with and without a core hole, corrected on a surface for the hole's periodic images. Each functional takes the same structure, which r²SCAN+rVV10 in our DFT code relaxed, mostly from a learned potential's proposal. Each element's binding energies are tied to one measured line, so the functionals' agreement on their size shows little, and it's their changes between members that test them. The runs have a frozen core, and on our test molecules r²SCAN's 2p shifts of Al, Si, P and S were on average 6 to 7% larger than all-electron PySCF's, by up to 0.6 eV, and some metals' were off by as large a share or more. A small shift whose initial- and final-state parts nearly cancel can be off by a larger one. A member with unlike atoms of an element gives the sort that its note names. Unless the quantity names an element, that atom can be of another element from one member to the next, as the one that binds comes first. Outside metals each face has its own zero, its vacuum level, so a change of binding energy between faces includes that of their potentials, and spectra wouldn't show it as it stands. Members can differ in their site and coverage, and their own records have the known errors."], "members": [{"member": "acac", "note": "1s of O in C5H7CuO2, bonded to C and Cu; its sort is unchecked against measurements", "r²SCAN": 535.77, "HSE06": 535.61, "PBEsol": 535.87}, {"member": "dmap", "note": "1s of O in C5H12CuNO, bonded to C and Cu; its sort is unchecked against measurements", "r²SCAN": 534.22, "HSE06": 534.02, "PBEsol": 534.41}, {"member": "hfac", "note": "1s of O in C5HCuF6O2, bonded to C and Cu; its own record has a doubt; its sort is unchecked against measurements. Its energy was slow to settle, probably as electrons drifted into a level that the hole pulls down, so every functional's value may include some or all of that transfer.", "r²SCAN": 536.33, "HSE06": 536.17, "PBEsol": 536.37}], "agreement": {"margin": 0.1, "all methods": {"on_each_member's_sign": {"agree": 3, "disagree": 0}, "on_each_pair's_order": {"agree": 3, "disagree": 0}}, "HSE06 against r²SCAN": {"on_each_member's_sign": {"agree": 3, "disagree": 0}, "on_each_pair's_order": {"agree": 3, "disagree": 0}, "mean_difference": -0.173, "mean_absolute_difference_as_percent_of_the_mean_size": 0.0, "mean_absolute_difference_in_changes_between_members_as_percent_of_their_mean_size": 1.9}, "PBEsol against r²SCAN": {"on_each_member's_sign": {"agree": 3, "disagree": 0}, "on_each_pair's_order": {"agree": 3, "disagree": 0}, "mean_difference": 0.11, "mean_absolute_difference_as_percent_of_the_mean_size": 0.0, "mean_absolute_difference_in_changes_between_members_as_percent_of_their_mean_size": 7.1}}}, {"quantity": "C 1s binding energy from the clean face's vacuum level, in eV", "methods_and_checks": ["Plane-wave PAW DFT in VASP 6.6.1, as the difference of total energies with and without a core hole, corrected on a surface for the hole's periodic images. Each functional takes the same structure, which r²SCAN+rVV10 in our DFT code relaxed, mostly from a learned potential's proposal. Each element's binding energies are tied to one measured line, so the functionals' agreement on their size shows little, and it's their changes between members that test them. The runs have a frozen core, and on our test molecules r²SCAN's 2p shifts of Al, Si, P and S were on average 6 to 7% larger than all-electron PySCF's, by up to 0.6 eV, and some metals' were off by as large a share or more. A small shift whose initial- and final-state parts nearly cancel can be off by a larger one. A member with unlike atoms of an element gives the sort that its note names. Unless the quantity names an element, that atom can be of another element from one member to the next, as the one that binds comes first. Outside metals each face has its own zero, its vacuum level, so a change of binding energy between faces includes that of their potentials, and spectra wouldn't show it as it stands. Members can differ in their site and coverage, and their own records have the known errors."], "members": [{"member": "acac", "note": "1s of C in C5H7CuO2, bonded to O and 2 C; its own record has a doubt; its sort is unchecked against measurements. Its energy was slow to settle, probably as electrons drifted into a level that the hole pulls down, so every functional's value may include some or all of that transfer. Its values, but for PBEsol's, are from a second start, which stops sooner, with less transfer of electrons, and where a transfer is real the first may be the better.", "HSE06": 291.26, "PBEsol": 291.09}, {"member": "dmap", "note": "1s of C in C5H12CuNO, bonded to H, O and 2 C; its sort is unchecked against measurements", "r²SCAN": 290.39, "HSE06": 290.35, "PBEsol": 290.46}, {"member": "hfac", "note": "1s of C in C5HCuF6O2, bonded to O and 2 C; its own record has a doubt; its sort is unchecked against measurements. Its energy was slow to settle, probably as electrons drifted into a level that the hole pulls down, so every functional's value may include some or all of that transfer. Its values, but for PBEsol's, are from a second start, which stops sooner, with less transfer of electrons, and where a transfer is real the first may be the better.", "HSE06": 291.96, "PBEsol": 291.67}]}, {"quantity": "shift from the substrate's own line, of a surface atom that the species has changed, in eV", "methods_and_checks": ["Plane-wave PAW DFT in VASP 6.6.1, as the difference of total energies with and without a core hole, corrected on a surface for the hole's periodic images. Each functional takes the same structure, which r²SCAN+rVV10 in our DFT code relaxed, mostly from a learned potential's proposal. Each element's binding energies are tied to one measured line, so the functionals' agreement on their size shows little, and it's their changes between members that test them. The runs have a frozen core, and on our test molecules r²SCAN's 2p shifts of Al, Si, P and S were on average 6 to 7% larger than all-electron PySCF's, by up to 0.6 eV, and some metals' were off by as large a share or more. A small shift whose initial- and final-state parts nearly cancel can be off by a larger one. A member with unlike atoms of an element gives the sort that its note names. Unless the quantity names an element, that atom can be of another element from one member to the next, as the one that binds comes first. Outside metals each face has its own zero, its vacuum level, so a change of binding energy between faces includes that of their potentials, and spectra wouldn't show it as it stands. Members can differ in their site and coverage, and their own records have the known errors."], "members": [{"member": "acac", "note": "2p3/2 of surface Si bonded to 3 Si, and to Cu of the species; its sort is unchecked against measurements", "r²SCAN": -0.14, "HSE06": -0.08, "PBEsol": -0.12}, {"member": "dmap", "note": "2p3/2 of surface Si bonded to 3 Si, and to Cu of the species; its sort is unchecked against measurements", "r²SCAN": -0.2, "HSE06": -0.17, "PBEsol": -0.19}, {"member": "hfac", "note": "2p3/2 of surface Si bonded to 3 Si, and to Cu of the species; its sort is unchecked against measurements", "r²SCAN": 0.02, "HSE06": 0.13, "PBEsol": -0.02}], "agreement": {"margin": 0.1, "all methods": {"on_each_member's_sign": {"agree": 1, "disagree": 0, "too_close_to_tell": 2}, "on_each_pair's_order": {"agree": 1, "disagree": 0, "too_close_to_tell": 2}}, "HSE06 against r²SCAN": {"on_each_member's_sign": {"agree": 1, "disagree": 0, "too_close_to_tell": 2}, "on_each_pair's_order": {"agree": 2, "disagree": 0, "too_close_to_tell": 1}, "mean_difference": 0.0667, "mean_absolute_difference_as_percent_of_the_mean_size": 55.6, "mean_absolute_difference_in_changes_between_members_as_percent_of_their_mean_size": 36.4}, "PBEsol against r²SCAN": {"on_each_member's_sign": {"agree": 2, "disagree": 0, "too_close_to_tell": 1}, "on_each_pair's_order": {"agree": 1, "disagree": 0, "too_close_to_tell": 2}, "mean_difference": -0.00333, "mean_absolute_difference_as_percent_of_the_mean_size": 19.4, "mean_absolute_difference_in_changes_between_members_as_percent_of_their_mean_size": 27.3}}}]}